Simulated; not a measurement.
{"formula": "CoSeI", "space_group": "Pmmn", "property": "one free layer's structure and bands, and the energy to peel it off the crystal", "method": {"name": "r²SCAN+rVV10", "program": "dft", "known_error": "Layers with moments or a Hubbard U are all but untested against measurement, and in our tests of r²SCAN+rVV10 on others its exfoliation energies lay within the wide scatter of measurements for three crystals and 35% under the one measurement for a fourth, and of gapless layers only graphene has been compared, whose work function it put 0.3 eV too low."}, "notes": ["The layer's values leave out spin–orbit coupling.", "The free layer keeps the order of spins that it has within the crystal, and no other was tried.", "Without a Hubbard U, r²SCAN can turn an insulating oxide or halide with moments into a metal, so the real layer may have a gap.", "The shortest contact between the crystal's layers is I–I.", "The layer was relaxed with about 14 Å of vacuum between its images, keeping its symmetry, and wasn't tested for distortions or unstable vibrations. Its cell is converged to about 0.3% by its stress, with any steps made between relaxations in fixed cells.", "The space group and the ground state are the bulk crystal's, as are the sizes of the errors in the later notes, though their warnings about the method hold for the layer too.", "The remaining notes are on the crystal's structure and ground state.", "Without a U, r²SCAN+rVV10 can turn an insulating oxide or halide with moments into a metal."], "caution": "Some of these results are doubtful; see the notes after them.", "structure": {"free_layer": {"layer_group_in_its_standard_setting": "pmmn", "cell": {"a": 3.619, "b": 4.662, "gamma": 90.0}, "columns": ["element", "x", "y", "height_Å", "moment_within_its_sphere_μB"], "atoms": [["Co", 0.75, 0.75, -1.043, 0.14], ["Co", 0.25, 0.25, 1.043, 0.14], ["Se", 0.75, 0.25, -0.49, -0.04], ["Se", 0.25, 0.75, 0.49, -0.04], ["I", 0.25, 0.75, -2.873, -0.01], ["I", 0.75, 0.25, 2.873, -0.01]], "relaxed_in": "r²SCAN+rVV10"}, "bulk_crystal": {"origin_choice": 2, "cell": {"a": 3.63, "b": 4.676, "c": 8.461}, "sites": [["Co", "2a", 0.25, 0.25, 0.1229], ["Se", "2b", 0.25, 0.75, 0.0584], ["I", "2b", 0.25, 0.75, 0.6623]], "relaxed_in": "r²SCAN+rVV10", "starting_structure": "a calculated one, made by putting other elements into a structure from the Materials Project or the Crystallography Open Database and relaxing it with the learned potential PET-OMat"}}, "values": {"exfoliation_energy_meV_per_Å2": 18.4, "exfoliation_energy_meV_per_atom": 52, "layer_band_gap_eV": 0.0, "layer_states_at_fermi_level_per_eV_per_atom": 0.23, "layer_band_overlap_eV": 0.36, "layer_work_function_eV": 5.41, "layer_magnetic_order": "ferromagnetic", "layer_net_moment_μB_per_formula_unit": 0.05, "layer_thickness_between_outermost_nuclei_Å": 5.75, "layer_strain_when_freed_percent": -0.3, "layer_spacing_in_the_crystal_Å": 8.46, "shortest_contact_between_layers_Å": 4.04}, "ground_state": {"method": "r²SCAN+rVV10", "program": "dft", "energy_above_hull_meV_per_atom": 70, "magnetic_order": "ferromagnetic", "kind_of_order_is_decided_in_this_method": false}, "notes_on_the_results": {"notes": ["The layer's bands overlap only slightly, and the method makes gaps too narrow, so the real layer may have one.", "The remaining notes are on the crystal's structure and ground state.", "The magnetic order is undecided, since the lowest states are too close to rank with confidence. DFT often gives a metal weak moments that the real one lacks, so this one's may not be real."]}, "run_times": {"this_property": ["r²SCAN+rVV10 single point, 5 runs (6 atoms, spin-polarised): from 14 s (180 k-points, cell with vacuum) to 2.3 min (1,440 k-points) on 16 vCPUs, summing to 4.0 min.", "r²SCAN+rVV10 relaxation in a fixed cell, 4 runs (6 atoms, 180 k-points, spin-polarised, cell with vacuum): from 14 s (4 steps) to 35 s (5 steps) on 16 vCPUs, summing to 99 s.", "r²SCAN+rVV10 single point with band energies, 4 runs (6 atoms, 180 k-points, spin-polarised, cell with vacuum): from 10 s (bands at 6 k-points) to 54 s (bands at 160 k-points) on 16 vCPUs, summing to 1.9 min.", "Together these used 2.0 vCPU-hours."]}}